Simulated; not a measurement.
{"formula": "V6O13", "space_group": "C2/m", "property": "magnetic ground state among collinear orders", "method": {"name": "r²SCAN+U (U = 1 eV on V)", "program": "dft", "known_error": "On oxides and halides with a U in our tests, it told rightly whether a magnet has a net moment or is an antiferromagnet in 158 of 184, missed measured ordered moments by 0.3 μB on average, and gave an order to 10 of 11 that really have none."}, "notes": ["The moments are spins alone, and a site's is that within a sphere whose radius is about 0.4 of its atom's shortest bond.", "A label such as V1 counts that element's sites, in the structure's order.", "The polarisation is averaged over about 0.1 eV.", "A U can give moments to a compound with one d electron that really has none, as it does the metal SrVO₃, and VO₂, whose ions really pair."], "caution": "Some of these results are doubtful; see the notes after them.", "values": {"magnetic_order": "ferromagnetic", "kind_of_order_is_decided_in_this_method": false, "net_moment_μB_per_formula_unit": 4.0, "magnetisation_T": 0.21, "site_moments_μB": {"V1": 0.24, "V2": 0.8, "V3": 0.68, "O1": -0.18, "O2": -0.08, "O3": -0.06, "O4": -0.1, "O6": -0.11}, "spin_polarisation_at_fermi_level_percent": 100, "whole_band_gap_of_the_insulating_spin_eV": 2.77, "list_of_orders": [{"order": "parallel spins", "energy_meV_per_magnetic_atom": 0}, {"order": "spins opposed in none of the V2–V2 pairs at 3.06 Å, all of the V3–V3 pairs at 3.29 Å, none of the V2–V2 pairs at 3.51 Å, none of the V2–V3 pairs at 3.61 Å and none of the V2–V2 pairs at 3.66 Å", "energy_meV_per_magnetic_atom": 0.9}, {"order": "spins opposed in all of the V2–V2 pairs at 3.06 Å, none of the V3–V3 pairs at 3.29 Å, none of the V2–V2 pairs at 3.51 Å, none of the V2–V3 pairs at 3.61 Å and none of the V2–V2 pairs at 3.66 Å", "energy_meV_per_magnetic_atom": 16.2}, {"order": "spins opposed in half of the V2–V2 pairs at 3.06 Å, half of the V3–V3 pairs at 3.29 Å, all of the V2–V2 pairs at 3.51 Å, all of the V2–V3 pairs at 3.61 Å and all of the V2–V2 pairs at 3.66 Å", "energy_meV_per_magnetic_atom": 112}]}, "structure": {"cell": {"a": 11.917, "b": 3.662, "c": 10.145, "beta": 100.83}, "sites": [["V", "4i", 0.0868, 0, 0.6386], ["V", "4i", 0.1474, 0, 0.0019], ["V", "4i", 0.2125, 0, 0.364], ["O", "2a", 0, 0, 0], ["O", "4i", 0.0607, 0, 0.4069], ["O", "4i", 0.1135, 0, 0.8033], ["O", "4i", 0.1772, 0, 0.1987], ["O", "4i", 0.2482, 0, 0.591], ["O", "4i", 0.3196, 0, 0.9991], ["O", "4i", 0.3806, 0, 0.3852]], "relaxed_in": "r²SCAN+U (U = 1 eV on V)", "starting_structure": "a measured one from the Crystallography Open Database"}, "ground_state": {"method": "r²SCAN+U", "program": "dft", "energy_above_hull_meV_per_atom": 0}, "notes_on_the_results": {"notes": ["By their coarse meshes of k-points, the list's energies can be several meV off.", "The magnetic order is undecided, since the lowest states are too close to rank with confidence. One of them has opposed spins and no net moment, and the values are for another. The pairs that O bridges at over 140° are V–O–V at 3.51 to 3.66 Å (144 to 180°).", "This is the lowest state found from 37 collinear starts. The list's distances and energies, per magnetic atom, are from rougher runs with fewer k-points, on the structure relaxed from parallel spins. With the full k-points, and relaxed only where that promised a gain, the best other state lies 0.9 meV per magnetic atom higher. The list leaves out further states, from +17.4 up. The atoms that count as magnetic here are 2/3 of the V.", "The electrons with a U may settle in several states, and this is the lowest that a search found in this cell.", "It is a half-metal, with its gap in the minority spin.", "The crystal comes out as a metal with its U, which suits insulators: a U favours moments, and an order of charges or orbitals that would open a gap can be missed."]}}